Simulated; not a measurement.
{"formula": "ZnSiAs2", "space_group": "I-42d", "property": "Raman spectrum", "method": {"name": "harmonic modes at Γ, from force constants, Born charges and Raman tensors by perturbation theory in r²SCAN, with Placzek's formula for a powder's areas at 532 nm and 300 K, off resonance", "program": "The DFT code, with our own scripts for the modes, their symmetries and their areas", "known_error": "In our tests on 40 insulators, half of 110 measured Raman lines were met within 1.4%, and nine in ten within 7%; the line of largest area was the one that is measured strongest in 8 of 10 crystals (whose spectra we took from memory), and no efficiency was set against a measured one."}, "notes": ["Strongest means of largest area. Widths aren't calculated, and a narrow line may stand taller.", "Stability away from Γ wasn't calculated.", "The remaining notes are on the crystal's structure and ground state.", "The gap in r²SCAN is typically 20 to 30% too narrow, by our tests."], "caution": "Some of these results are doubtful; see the notes after them.", "values": {"lines_allowed_by_symmetry": 13, "strongest_line_cm-1": 135, "strongest_line_percent_of_area": 32, "strongest_line_efficiency_1e-9_per_cm_per_sr": 1400, "total_efficiency_1e-9_per_cm_per_sr": 4200, "lines": [{"frequency_cm-1": 81, "symmetry": "E", "area_percent_of_strongest": 21, "kinetic_energy_and_motion": "Zn 51%, As 46%"}, {"frequency_cm-1": 113, "symmetry": "B1", "area_percent_of_strongest": 38, "kinetic_energy_and_motion": "Zn 63%, As 31%"}, {"frequency_cm-1": 135, "symmetry": "E", "area_percent_of_strongest": 100, "kinetic_energy_and_motion": "As 65%, Zn 19%, Si 16%"}, {"frequency_cm-1": 202, "symmetry": "A1", "area_percent_of_strongest": 77, "kinetic_energy_and_motion": "As 100%"}, {"frequency_cm-1": 205, "symmetry": "E", "area_percent_of_strongest": 11, "kinetic_energy_and_motion": "Zn 60%, As 34%; stretches Zn–As"}, {"frequency_cm-1": 240, "symmetry": "B1", "area_percent_of_strongest": 14, "kinetic_energy_and_motion": "As 62%, Zn 36%; stretches Zn–As"}, {"frequency_cm-1": 375, "symmetry": "E", "area_percent_of_strongest": 2, "kinetic_energy_and_motion": "Si 83%, As 17%; stretches Si–As"}, {"frequency_cm-1": 378, "symmetry": "B2", "area_percent_of_strongest": 34, "kinetic_energy_and_motion": "Si 72%, As 28%; stretches Si–As"}, {"frequency_cm-1": 396, "symmetry": "E", "area_percent_of_strongest": 10, "kinetic_energy_and_motion": "Si 80%, As 20%; stretches Si–As"}, {"frequency_cm-1": 396, "symmetry": "B1", "area_percent_of_strongest": "<1", "kinetic_energy_and_motion": "Si 92%; stretches Si–As"}], "other_lines_cm-1": [115, 232, 242], "optical_modes_by_where_symmetry_allows_them": {"Raman": "A1 + 3B1", "Raman and infrared": "3B2 + 6E", "neither Raman nor infrared": "2A2"}, "mean_electronic_permittivity": 11.02}, "measured": ["Measured: electronic permittivity 10.308 (in the basal plane).", "Measured: electronic permittivity 10.475 (along c)."], "structure": {"cell": {"a": 5.606, "c": 10.926}, "sites": [["Zn", "4a", 0, 0, 0], ["Si", "4b", 0, 0, 0.5], ["As", "8d", 0.2628, 0.25, 0.125]], "relaxed_in": "r²SCAN", "starting_structure": "a calculated one from the Materials Project"}, "ground_state": {"method": "r²SCAN", "program": "dft", "energy_above_hull_meV_per_atom": 0, "magnetic_order": "none"}, "notes_on_the_results": {"notes": ["Of the 13 lines, 10 are described in full. What is described has about 99% of the area, and takes in the 8 strongest.", "With a least direct gap of only 1.43 eV in r²SCAN, the Raman strengths are rough, and in our test a gap of 1.2 eV gave ZnO the wrong strongest line. They grow fast as a gap narrows, so any error in the gap shows in them, and a laser of 2.33 eV that is near the real gap, or above it, gives other strengths, by resonance.", "Polar modes are given at their transverse frequencies, with only the Raman area that is scattered near those. Their longitudinal and oblique waves scatter at other frequencies, up to 408 cm⁻¹, and are left out of the lines, the total and the shares."]}, "run_times": {"this_property": ["r²SCAN DFPT Γ-point phonons, permittivity and Born charges with their ground state (8 atoms, 147 k-points, 1,560-point k-mesh for the field's response in a reduced basis): 15 min on 16 vCPUs (Intel Xeon).", "r²SCAN DFPT Raman tensors and χ⁽²⁾ with their ground state (8 atoms, 4×4×4 k-mesh, 640-point k-mesh for the field's response in a reduced basis): 56 min on 16 vCPUs (AMD EPYC).", "Together these used 19 vCPU-hours."]}}